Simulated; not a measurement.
{"formula": "PaBr4", "space_group": "I4_1/amd", "property": "band gap", "method": {"name": "HSE06, without phonons or spin–orbit coupling", "program": "dft", "known_error": "We have no test on such magnets, and in our tests on four magnetic dioxides of actinides HSE06 missed the measured gap by 0.3 eV on average."}, "notes": ["HSE06's band edges were sought on its k-mesh, at points where the ground state's bands lie at or near their edges, and where its own levels pointed to a narrower gap. So a place that symmetry doesn't fix is usually taken from those bands, and is only rough.", "Spin–orbit coupling, which is left out, splits a partly filled f shell, and may change this gap markedly.", "Coordinates of k are in the reciprocal axes of the conventional cell.", "The remaining notes are on the crystal's structure and ground state.", "Few compounds of Pa have been made, so a missing competing phase is likelier than usual.", "A partly filled 5f shell has several states in r²SCAN, and a calculation can end in one that is up to 0.1 eV per atom above the lowest, with another gap and another ranking of the magnetic orders.", "r²SCAN puts the filled 5f levels of protactinium too high and the empty ones too low, so the real gap may be much wider than r²SCAN's, as it was by 1.5 to 2 eV in our tests of three dioxides.", "r²SCAN+rVV10 can choose the wrong magnetic order, or give one to a crystal that really has none."], "caution": "The crystal's structure or ground state is in some doubt; see the notes after the results.", "structure": {"origin_choice": 2, "cell": {"a": 8.846, "c": 7.978}, "sites": [["Pa", "4a", 0, 0.75, 0.125], ["Br", "16h", 0, 0.0621, 0.2012]], "relaxed_in": "r²SCAN+rVV10", "starting_structure": "a measured one from the Crystallography Open Database"}, "values": {"band_gap_eV": 3.02, "gap_type": "indirect, but nearly direct", "valence_top_at": "Γ", "conduction_bottom_at": "near k = (0, 0, 0.58)", "least_direct_gap_eV": 3.04, "least_direct_gap_at": "near k = (0, 0, 0.58)", "band_gap_with_spin_orbit_eV": null}, "ground_state": {"method": "r²SCAN+rVV10", "program": "dft", "energy_above_hull_meV_per_atom": 0, "band_gap_eV": 0.86, "band_gap_with_spin_orbit_eV": 0.73, "magnetic_order": "antiferromagnetic"}, "notes_on_the_results": {"notes": ["HSE06 with spin–orbit coupling isn't set up here for magnets. The change that the coupling makes in r²SCAN+rVV10 would leave a gap of 2.88 eV, but what it does to this partly filled shell there needn't hold in HSE06.", "The remaining notes are on the crystal's structure and ground state.", "The ground state's moments on protactinium are the spins alone, without the orbital moments that spin–orbit coupling brings. The real moments on protactinium, and their order, may be quite different, or they may vanish."]}, "run_times": {"this_property": ["HSE06 single point with band energies, 2 runs (10 atoms, 3×3×3 k-mesh, bands at 5 k-points, spin-polarised): 1.9 to 2.1 min each on 16 vCPUs (AMD EPYC).", "PBEsol+U single point, 2 runs (10 atoms, 2×2×2 k-mesh, spin-polarised): 9 s each on 4 vCPUs (AMD EPYC).", "PBEsol+U search for the lowest filling of the orbitals (10 atoms, 2×2×2 k-mesh, spin-polarised, light settings): 97 s on 4 vCPUs (AMD EPYC).", "Together these used 72 vCPU-minutes."]}}